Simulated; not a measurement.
{"material": "amorphous Zr₀.₆Si₀.₄O₂ on GaN", "family": "amorphous insulators on GaN and silicon carbide", "design": {"channel": "GaN", "host": "Zr", "guest": "Si", "share": 0.4, "nitrogen": 0}, "what": "one periodic stack of amorphous Zr₀.₆Si₀.₄O₂ and GaN(0001), with two interfaces", "formula": "Ga120Zr22H18N120O83Si15", "method": "Quenched from the melt with the learned potential PET-MAD, and partly relaxed in r²SCAN with the channel's inner planes held. The barriers use this stack's line-up, HSE06 edges for the channel, and dielectric-dependent PBE0 edges for the vibrating glass. The channel is two mirrored halves, whose backs are capped with hydrogen and face each other across a gap.", "check_against_measurements": {"summary": "Barriers for holes were compared with 18 photoemission values from three groups, mostly of simple oxides on GaN. A change of insulator within one group's values was 0.63 eV off, against 1.03 eV for predicting no change, but among the metal oxides alone it was hardly better than predicting no change. Barriers for electrons failed the same check (1.6 eV off, no better than no change), and oxynitrides, the interface's own dipole and the other properties are unchecked.", "properties": {"barrier for holes": {"bar": "missed, with an error in a change of 0.63 eV, where 0.5 was allowed and predicting no change gives 1.03", "least_change_taken_as_resolved": "0.65 eV"}}, "failed": {"barrier for electrons": "an error in a change of 1.63 eV, against a bar of 0.50 and 1.60 for predicting no change"}}, "caveats": ["The hybrid's gaps of these glasses can miss those of real films by about 2 eV either way. Silica's is 9.9 eV against a measured 8.9 (Afanas'ev and Stesmans, 2000), and MgO's barriers on GaN are 2.3 eV for holes and 0.1 for electrons, against a measured 1.2 and 2.8 (Supardan and colleagues, 2019)."], "caution": "Some of these results are doubtful; see the notes after them.", "against_photoemission": "This very pair wasn't compared. In the check's ZrO₂ on GaN, the insulator's conduction edge over the channel's valence edge is 0.32 eV below one group's measured value, and the barrier for holes is 0.75 eV above one group's measured value. This design may miss by another amount.", "quench_ps": 13.8, "barriers_ev": {"electrons": 2.403, "holes": 1.169}, "r2scan_gap_at_one_k_point_ev": 1.849, "largest_force_left_ev_angstrom": 0.098, "structure_from_learned_potential": {"lattice_angstrom": [[9.567, 5.524, 0.0], [-9.567, 5.524, 0.0], [0.0, 0.0, 46.264]], "sites_fractional": [["Ga", 0.9998, 0.5005, 0.605], ["Ga", 0.1724, 0.8315, 0.6046], ["Ga", 0.0037, 0.9985, 0.6047], ["Ga", 0.1664, 0.3325, 0.6055], ["Ga", 0.3351, 0.6666, 0.6069], ["Ga", 0.3326, 0.1648, 0.6067], ["Ga", 0.5035, 0.5022, 0.6102], ["Ga", 0.667, 0.8317, 0.6055], ["Ga", 0.5047, 0.0009, 0.6083], ["Ga", 0.6659, 0.3297, 0.606], ["Ga", 0.8365, 0.6655, 0.6064], ["Ga", 0.8372, 0.1705, 0.606], ["N", 0.17, 0.6652, 0.5919], ["N", 0.3401, 0.0015, 0.5924], ["N", 0.1672, 0.1655, 0.5916], ["N", 0.3375, 0.4996, 0.5937], ["N", 0.5024, 0.8348, 0.5928], ["N", 0.499, 0.3346, 0.5944], ["N", 0.6687, 0.6645, 0.5931], ["N", 0.8363, 0.0006, 0.5935], ["N", 0.6684, 0.1652, 0.5918], ["N", 0.8298, 0.4979, 0.592], ["N", 0.0021, 0.8303, 0.5918], ["N", 0.0005, 0.3353, 0.5915], ["Ga", 0.1675, 0.6664, 0.5501], ["Ga", 0.3353, 0.0008, 0.5505], ["Ga", 0.1671, 0.1667, 0.55], ["Ga", 0.3347, 0.5002, 0.5512], ["Ga", 0.5, 0.8341, 0.5507], ["Ga", 0.4997, 0.3341, 0.5514], ["Ga", 0.6664, 0.6654, 0.5508], ["Ga", 0.8337, 0.0003, 0.5505], ["Ga", 0.6664, 0.166, 0.5503], ["Ga", 0.8325, 0.4996, 0.5502], ["Ga", 1.0, 0.8324, 0.55], ["Ga", 0.9998, 0.3335, 0.55], ["N", 0.0, 0.5, 0.5365], ["N", 0.1667, 0.8333, 0.5365], ["N", 0.0, 0.0, 0.5365], ["N", 0.1667, 0.3333, 0.5365], ["N", 0.3333, 0.6667, 0.5365], ["N", 0.3333, 0.1667, 0.5365], ["N", 0.5, 0.5, 0.5365], ["N", 0.6667, 0.8333, 0.5365], ["N", 0.5, 0.0, 0.5365], ["N", 0.6667, 0.3333, 0.5365], ["N", 0.8333, 0.6667, 0.5365], ["N", 0.8333, 0.1667, 0.5365], ["Ga", 0.0, 0.5, 0.4942], ["Ga", 0.1667, 0.8333, 0.4942], ["Ga", 0.0, 0.0, 0.4942], ["Ga", 0.1667, 0.3333, 0.4942], ["Ga", 0.3333, 0.6667, 0.4942], ["Ga", 0.3333, 0.1667, 0.4942], ["Ga", 0.5, 0.5, 0.4942], ["Ga", 0.6667, 0.8333, 0.4942], ["Ga", 0.5, 0.0, 0.4942], ["Ga", 0.6667, 0.3333, 0.4942], ["Ga", 0.8333, 0.6667, 0.4942], ["Ga", 0.8333, 0.1667, 0.4942], ["N", 0.1667, 0.6667, 0.4804], ["N", 0.3333, 1.0, 0.4804], ["N", 0.1667, 0.1667, 0.4804], ["N", 0.3333, 0.5, 0.4804], ["N", 0.5, 0.8333, 0.4804], ["N", 0.5, 0.3333, 0.4804], ["N", 0.6667, 0.6667, 0.4804], ["N", 0.8333, 1.0, 0.4804], ["N", 0.6667, 0.1667, 0.4804], ["N", 0.8333, 0.5, 0.4804], ["N", 0.0, 0.8333, 0.4804], ["N", 1.0, 0.3333, 0.4804], ["Ga", 0.1667, 0.6667, 0.4381], ["Ga", 0.3333, 1.0, 0.4381], ["Ga", 0.1667, 0.1667, 0.4381], ["Ga", 0.3333, 0.5, 0.4381], ["Ga", 0.5, 0.8333, 0.4381], ["Ga", 0.5, 0.3333, 0.4381], ["Ga", 0.6667, 0.6667, 0.4381], ["Ga", 0.8333, 1.0, 0.4381], ["Ga", 0.6667, 0.1667, 0.4381], ["Ga", 0.8333, 0.5, 0.4381], ["Ga", 0.0, 0.8333, 0.4381], ["Ga", 1.0, 0.3333, 0.4381], ["N", 0.0, 0.5, 0.4242], ["N", 0.1667, 0.8333, 0.4242], ["N", 0.0, 0.0, 0.4242], ["N", 0.1667, 0.3333, 0.4242], ["N", 0.3333, 0.6667, 0.4242], ["N", 0.3333, 0.1667, 0.4242], ["N", 0.5, 0.5, 0.4242], ["N", 0.6667, 0.8333, 0.4242], ["N", 0.5, 0.0, 0.4242], ["N", 0.6667, 0.3333, 0.4242], ["N", 0.8333, 0.6667, 0.4242], ["N", 0.8333, 0.1667, 0.4242], ["Ga", 0.0, 0.5, 0.3819], ["Ga", 0.1667, 0.8333, 0.3819], ["Ga", 0.0, 0.0, 0.3819], ["Ga", 0.1667, 0.3333, 0.3819], ["Ga", 0.3333, 0.6667, 0.3819], ["Ga", 0.3333, 0.1667, 0.3819], ["Ga", 0.5, 0.5, 0.3819], ["Ga", 0.6667, 0.8333, 0.3819], ["Ga", 0.5, 0.0, 0.3819], ["Ga", 0.6667, 0.3333, 0.3819], ["Ga", 0.8333, 0.6667, 0.3819], ["Ga", 0.8333, 0.1667, 0.3819], ["N", 0.1667, 0.6667, 0.3681], ["N", 0.3333, 1.0, 0.3681], ["N", 0.1667, 0.1667, 0.3681], ["N", 0.3333, 0.5, 0.3681], ["N", 0.5, 0.8333, 0.3681], ["N", 0.5, 0.3333, 0.3681], ["N", 0.6667, 0.6667, 0.3681], ["N", 0.8333, 1.0, 0.3681], ["N", 0.6667, 0.1667, 0.3681], ["N", 0.8333, 0.5, 0.3681], ["N", 0.0, 0.8333, 0.3681], ["N", 1.0, 0.3333, 0.3681], ["H", 0.3333, 1.0, 0.346], ["H", 0.1667, 0.1667, 0.346], ["H", 0.3333, 0.5, 0.346], ["H", 0.5, 0.8333, 0.346], ["H", 0.6667, 0.6667, 0.346], ["H", 0.6667, 0.1667, 0.346], ["H", 0.8333, 0.5, 0.346], ["H", 0.0, 0.8333, 0.346], ["H", 1.0, 0.3333, 0.346], ["Ga", 0.9982, 0.5005, 0.0002], ["Ga", 0.1761, 0.8422, 0.001], ["Ga", 0.0004, 0.003, 0.999], ["Ga", 0.1586, 0.3326, 0.0014], ["Ga", 0.3331, 0.6705, 0.0018], ["Ga", 0.3327, 0.1835, 0.9998], ["Ga", 0.5076, 0.5136, 0.0019], ["Ga", 0.6603, 0.8203, 0.0022], ["Ga", 0.5055, 0.0086, 0.0036], ["Ga", 0.6647, 0.3341, 0.9994], ["Ga", 0.8421, 0.6698, 0.9999], ["Ga", 0.8332, 0.17, 0.998], ["N", 0.1677, 0.6706, 0.0137], ["N", 0.3368, 0.0131, 0.0133], ["N", 0.1618, 0.1688, 0.0151], ["N", 0.3318, 0.5021, 0.0132], ["N", 0.5002, 0.8345, 0.0145], ["N", 0.5032, 0.3437, 0.0141], ["N", 0.6797, 0.6693, 0.0164], ["N", 0.8267, 0.9967, 0.0117], ["N", 0.6709, 0.1719, 0.0148], ["N", 0.8323, 0.4993, 0.0136], ["N", 0.0079, 0.8392, 0.0135], ["N", 0.9962, 0.335, 0.0148], ["Ga", 0.1661, 0.6667, 0.0564], ["Ga", 0.3331, 0.0022, 0.0562], ["Ga", 0.1659, 0.1665, 0.0564], ["Ga", 0.3328, 0.4994, 0.0562], ["Ga", 0.5003, 0.8333, 0.057], ["Ga", 0.5009, 0.3344, 0.0561], ["Ga", 0.669, 0.6668, 0.0576], ["Ga", 0.8332, 0.0005, 0.0552], ["Ga", 0.6688, 0.1686, 0.0564], ["Ga", 0.8327, 0.4996, 0.0558], ["Ga", 0.0007, 0.8343, 0.0559], ["Ga", 0.9991, 0.3332, 0.0563], ["N", 0.0, 0.5, 0.07], ["N", 0.1667, 0.8333, 0.07], ["N", 0.0, 0.0, 0.07], ["N", 0.1667, 0.3333, 0.07], ["N", 0.3333, 0.6667, 0.07], ["N", 0.3333, 0.1667, 0.07], ["N", 0.5, 0.5, 0.07], ["N", 0.6667, 0.8333, 0.07], ["N", 0.5, 0.0, 0.07], ["N", 0.6667, 0.3333, 0.07], ["N", 0.8333, 0.6667, 0.07], ["N", 0.8333, 0.1667, 0.07], ["Ga", 0.0, 0.5, 0.1123], ["Ga", 0.1667, 0.8333, 0.1123], ["Ga", 0.0, 0.0, 0.1123], ["Ga", 0.1667, 0.3333, 0.1123], ["Ga", 0.3333, 0.6667, 0.1123], ["Ga", 0.3333, 0.1667, 0.1123], ["Ga", 0.5, 0.5, 0.1123], ["Ga", 0.6667, 0.8333, 0.1123], ["Ga", 0.5, 0.0, 0.1123], ["Ga", 0.6667, 0.3333, 0.1123], ["Ga", 0.8333, 0.6667, 0.1123], ["Ga", 0.8333, 0.1667, 0.1123], ["N", 0.1667, 0.6667, 0.1261], ["N", 0.3333, 1.0, 0.1261], ["N", 0.1667, 0.1667, 0.1261], ["N", 0.3333, 0.5, 0.1261], ["N", 0.5, 0.8333, 0.1261], ["N", 0.5, 0.3333, 0.1261], ["N", 0.6667, 0.6667, 0.1261], ["N", 0.8333, 1.0, 0.1261], ["N", 0.6667, 0.1667, 0.1261], ["N", 0.8333, 0.5, 0.1261], ["N", 0.0, 0.8333, 0.1261], ["N", 1.0, 0.3333, 0.1261], ["Ga", 0.1667, 0.6667, 0.1684], ["Ga", 0.3333, 1.0, 0.1684], ["Ga", 0.1667, 0.1667, 0.1684], ["Ga", 0.3333, 0.5, 0.1684], ["Ga", 0.5, 0.8333, 0.1684], ["Ga", 0.5, 0.3333, 0.1684], ["Ga", 0.6667, 0.6667, 0.1684], ["Ga", 0.8333, 1.0, 0.1684], ["Ga", 0.6667, 0.1667, 0.1684], ["Ga", 0.8333, 0.5, 0.1684], ["Ga", 0.0, 0.8333, 0.1684], ["Ga", 1.0, 0.3333, 0.1684], ["N", 0.0, 0.5, 0.1822], ["N", 0.1667, 0.8333, 0.1822], ["N", 0.0, 0.0, 0.1822], ["N", 0.1667, 0.3333, 0.1822], ["N", 0.3333, 0.6667, 0.1822], ["N", 0.3333, 0.1667, 0.1822], ["N", 0.5, 0.5, 0.1822], ["N", 0.6667, 0.8333, 0.1822], ["N", 0.5, 0.0, 0.1822], ["N", 0.6667, 0.3333, 0.1822], ["N", 0.8333, 0.6667, 0.1822], ["N", 0.8333, 0.1667, 0.1822], ["Ga", 0.0, 0.5, 0.2246], ["Ga", 0.1667, 0.8333, 0.2246], ["Ga", 0.0, 0.0, 0.2246], ["Ga", 0.1667, 0.3333, 0.2246], ["Ga", 0.3333, 0.6667, 0.2246], ["Ga", 0.3333, 0.1667, 0.2246], ["Ga", 0.5, 0.5, 0.2246], ["Ga", 0.6667, 0.8333, 0.2246], ["Ga", 0.5, 0.0, 0.2246], ["Ga", 0.6667, 0.3333, 0.2246], ["Ga", 0.8333, 0.6667, 0.2246], ["Ga", 0.8333, 0.1667, 0.2246], ["N", 0.1667, 0.6667, 0.2384], ["N", 0.3333, 1.0, 0.2384], ["N", 0.1667, 0.1667, 0.2384], ["N", 0.3333, 0.5, 0.2384], ["N", 0.5, 0.8333, 0.2384], ["N", 0.5, 0.3333, 0.2384], ["N", 0.6667, 0.6667, 0.2384], ["N", 0.8333, 1.0, 0.2384], ["N", 0.6667, 0.1667, 0.2384], ["N", 0.8333, 0.5, 0.2384], ["N", 0.0, 0.8333, 0.2384], ["N", 1.0, 0.3333, 0.2384], ["H", 0.3333, 1.0, 0.2604], ["H", 0.1667, 0.1667, 0.2604], ["H", 0.3333, 0.5, 0.2604], ["H", 0.5, 0.8333, 0.2604], ["H", 0.6667, 0.6667, 0.2604], ["H", 0.6667, 0.1667, 0.2604], ["H", 0.8333, 0.5, 0.2604], ["H", 0.0, 0.8333, 0.2604], ["H", 1.0, 0.3333, 0.2604], ["O", 0.1354, 0.3367, 0.9615], ["Si", 0.4488, 0.6342, 0.9439], ["O", 0.1743, 0.4293, 0.7372], ["O", 0.7127, 0.2013, 0.6935], ["O", 0.2885, 0.1312, 0.6453], ["O", 0.2807, 0.2111, 0.8656], ["O", 0.6479, 0.4656, 0.7348], ["O", 0.5502, 0.6573, 0.9714], ["O", 0.7921, 0.6265, 0.8364], ["O", 0.6337, 0.9032, 0.8789], ["O", 0.6554, 0.2991, 0.6454], ["O", 0.5189, 0.7239, 0.9164], ["Zr", 0.4804, 0.068, 0.7594], ["Zr", 0.8011, 0.0472, 0.8502], ["O", 0.4293, 0.9369, 0.9148], ["O", 0.046, 0.5556, 0.8504], ["O", 0.0084, 0.5183, 0.9605], ["O", 0.272, 0.7103, 0.8823], ["Si", 0.9315, 0.5964, 0.6649], ["Si", 0.0715, 0.2771, 0.7508], ["O", 0.8211, 0.5756, 0.7746], ["Zr", 0.742, 0.685, 0.7459], ["O", 0.2553, 0.1575, 0.8031], ["Zr", 0.3753, 0.5625, 0.7417], ["O", 0.9529, 0.1081, 0.8869], ["O", 0.4736, 0.5378, 0.706], ["Zr", 0.2871, 0.1511, 0.7121], ["Zr", 0.141, 0.278, 0.871], ["Si", 0.8408, 0.3606, 0.703], ["O", 0.853, 0.3927, 0.8165], ["Zr", 0.4842, 0.6851, 0.6745], ["O", 0.6209, 0.7127, 0.8175], ["Si", 0.7377, 0.4237, 0.7566], ["O", 0.6442, 0.1062, 0.8542], ["O", 0.8228, 0.1803, 0.6461], ["O", 0.1286, 0.3103, 0.6432], ["O", 0.0449, 0.2994, 0.7839], ["O", 0.6243, 0.2977, 0.9612], ["O", 0.3652, 0.9853, 0.7225], ["Zr", 0.597, 0.4627, 0.6871], ["O", 0.8745, 0.6822, 0.9611], ["O", 0.3298, 0.2544, 0.9642], ["O", 0.1742, 0.2201, 0.9162], ["O", 0.4761, 0.0763, 0.8036], ["Si", 0.6764, 0.1714, 0.6579], ["O", 0.1122, 0.4268, 0.8959], ["O", 0.9719, 0.2357, 0.8422], ["O", 0.3566, 0.6824, 0.6458], ["O", 0.5387, 0.2895, 0.8466], ["O", 0.3563, 0.7017, 0.771], ["Si", 0.415, 0.192, 0.8693], ["Si", 0.2196, 0.7227, 0.7715], ["O", 0.4788, 0.2079, 0.9016], ["Si", 0.6576, 0.7886, 0.8965], ["O", 0.1913, 0.2436, 0.697], ["O", 0.1635, 0.9665, 0.6907], ["Si", 0.1202, 0.5723, 0.8815], ["Zr", 0.2641, 0.9897, 0.8164], ["O", 0.7624, 0.6849, 0.7017], ["O", 0.4342, 0.8235, 0.8285], ["O", 0.0403, 0.6916, 0.6888], ["Zr", 0.8213, 0.8439, 0.6729], ["Zr", 0.0287, 0.2411, 0.6784], ["O", 0.1065, 0.6067, 0.7933], ["Zr", 0.6514, 0.235, 0.823], ["O", 0.1823, 0.8538, 0.644], ["Zr", 0.9922, 0.0007, 0.9187], ["O", 0.4708, 0.2696, 0.6951], ["Si", 0.2949, 0.2477, 0.7736], ["Si", 0.1646, 0.9819, 0.6557], ["O", 0.7846, 0.2855, 0.9109], ["Zr", 0.4422, 0.8915, 0.8674], ["Zr", 0.9621, 0.3614, 0.9322], ["O", 0.8025, 0.4703, 0.6856], ["O", 0.2207, 0.8371, 0.9588], ["O", 0.8966, 0.0332, 0.6894], ["O", 0.6483, 0.8442, 0.6984], ["O", 0.3548, 0.0233, 0.8583], ["O", 0.9874, 0.389, 0.6916], ["O", 0.581, 0.6962, 0.7595], ["O", 0.5436, 0.0235, 0.6482], ["O", 0.9901, 0.5288, 0.643], ["O", 0.839, 0.2024, 0.9593], ["Zr", 0.9434, 0.6154, 0.818], ["O", 0.3581, 0.7109, 0.9568], ["O", 0.5236, 0.5227, 0.6513], ["Zr", 0.2365, 0.7945, 0.7033], ["O", 0.3688, 0.4147, 0.7716], ["O", 0.8402, 0.392, 0.7369], ["O", 0.3796, 0.1894, 0.7539], ["O", 0.3658, 0.4737, 0.9354], ["O", 0.7889, 0.8568, 0.9174], ["O", 0.6707, 0.809, 0.6453], ["Zr", 0.0254, 0.7124, 0.9358], ["Zr", 0.0651, 0.4129, 0.8179], ["O", 0.6449, 0.6703, 0.8744], ["O", 0.0117, 0.966, 0.6455], ["O", 0.3556, 0.6992, 0.7061], ["O", 0.012, 0.018, 0.9605], ["O", 0.8477, 0.8933, 0.7465], ["O", 0.5027, 0.9962, 0.9639], ["O", 0.7208, 0.0042, 0.8096], ["O", 0.1544, 0.1845, 0.7524], ["O", 0.6061, 0.9832, 0.755], ["O", 0.0841, 0.8209, 0.8221], ["Si", 0.7255, 0.7236, 0.8431], ["O", 0.2199, 0.4368, 0.8425], ["Zr", 0.6011, 0.1795, 0.9288], ["Zr", 0.5608, 0.827, 0.7958], ["Zr", 0.7645, 0.9937, 0.728], ["O", 0.9297, 0.1907, 0.7325], ["O", 0.0601, 0.8686, 0.9112], ["O", 0.8497, 0.6692, 0.6481], ["O", 0.6446, 0.2805, 0.7746], ["Si", 0.3755, 0.8689, 0.946], ["O", 0.2809, 0.889, 0.7794], ["Si", 0.2514, 0.3117, 0.944], ["O", 0.1522, 0.7083, 0.74], ["O", 0.0128, 0.5732, 0.9066], ["O", 0.8403, 0.887, 0.8479]]}, "structure_after_r2scan": {"lattice_angstrom": [[9.567, 5.524, 0.0], [-9.567, 5.524, 0.0], [0.0, 0.0, 46.264]], "sites_fractional": [["Ga", 0.999, 0.4991, 0.6048], ["Ga", 0.1712, 0.8302, 0.604], ["Ga", 0.0029, 0.997, 0.605], ["Ga", 0.1647, 0.3299, 0.6054], ["Ga", 0.3341, 0.6648, 0.6069], ["Ga", 0.3311, 0.1621, 0.6065], ["Ga", 0.5025, 0.4999, 0.6099], ["Ga", 0.6662, 0.8298, 0.6058], ["Ga", 0.5036, 0.9994, 0.6079], ["Ga", 0.6649, 0.3283, 0.6059], ["Ga", 0.8358, 0.6638, 0.6063], ["Ga", 0.8364, 0.1694, 0.606], ["N", 0.1693, 0.6636, 0.5918], ["N", 0.3395, 0.9998, 0.5921], ["N", 0.1662, 0.1634, 0.5915], ["N", 0.3363, 0.4976, 0.5938], ["N", 0.5019, 0.8331, 0.5929], ["N", 0.4978, 0.3323, 0.5943], ["N", 0.668, 0.6629, 0.5931], ["N", 0.8354, 0.9992, 0.5937], ["N", 0.6678, 0.1642, 0.5917], ["N", 0.829, 0.4965, 0.5919], ["N", 0.0007, 0.8291, 0.5916], ["N", 0.9996, 0.334, 0.5915], ["Ga", 0.1675, 0.6662, 0.55], ["Ga", 0.3353, 0.0007, 0.5504], ["Ga", 0.1669, 0.1664, 0.55], ["Ga", 0.3344, 0.4999, 0.5512], ["Ga", 0.5, 0.834, 0.5508], ["Ga", 0.4995, 0.3338, 0.5513], ["Ga", 0.6665, 0.6653, 0.5509], ["Ga", 0.8336, 0.0002, 0.5507], ["Ga", 0.6664, 0.166, 0.5503], ["Ga", 0.8324, 0.4995, 0.5502], ["Ga", 0.9997, 0.8324, 0.5499], ["Ga", 0.9997, 0.3334, 0.55], ["N", 0.0, 0.5, 0.5365], ["N", 0.1667, 0.8333, 0.5365], ["N", 0.0, 0.0, 0.5365], ["N", 0.1667, 0.3333, 0.5365], ["N", 0.3333, 0.6667, 0.5365], ["N", 0.3333, 0.1667, 0.5365], ["N", 0.5, 0.5, 0.5365], ["N", 0.6667, 0.8333, 0.5365], ["N", 0.5, 0.0, 0.5365], ["N", 0.6667, 0.3333, 0.5365], ["N", 0.8333, 0.6667, 0.5365], ["N", 0.8333, 0.1667, 0.5365], ["Ga", 0.0, 0.5, 0.4942], ["Ga", 0.1667, 0.8333, 0.4942], ["Ga", 0.0, 0.0, 0.4942], ["Ga", 0.1667, 0.3333, 0.4942], ["Ga", 0.3333, 0.6667, 0.4942], ["Ga", 0.3333, 0.1667, 0.4942], ["Ga", 0.5, 0.5, 0.4942], ["Ga", 0.6667, 0.8333, 0.4942], ["Ga", 0.5, 0.0, 0.4942], ["Ga", 0.6667, 0.3333, 0.4942], ["Ga", 0.8333, 0.6667, 0.4942], ["Ga", 0.8333, 0.1667, 0.4942], ["N", 0.1667, 0.6667, 0.4804], ["N", 0.3333, 1.0, 0.4804], ["N", 0.1667, 0.1667, 0.4804], ["N", 0.3333, 0.5, 0.4804], ["N", 0.5, 0.8333, 0.4804], ["N", 0.5, 0.3333, 0.4804], ["N", 0.6667, 0.6667, 0.4804], ["N", 0.8333, 1.0, 0.4804], ["N", 0.6667, 0.1667, 0.4804], ["N", 0.8333, 0.5, 0.4804], ["N", 0.0, 0.8333, 0.4804], ["N", 1.0, 0.3333, 0.4804], ["Ga", 0.1667, 0.6667, 0.4381], ["Ga", 0.3333, 1.0, 0.4381], ["Ga", 0.1667, 0.1667, 0.4381], ["Ga", 0.3333, 0.5, 0.4381], ["Ga", 0.5, 0.8333, 0.4381], ["Ga", 0.5, 0.3333, 0.4381], ["Ga", 0.6667, 0.6667, 0.4381], ["Ga", 0.8333, 1.0, 0.4381], ["Ga", 0.6667, 0.1667, 0.4381], ["Ga", 0.8333, 0.5, 0.4381], ["Ga", 0.0, 0.8333, 0.4381], ["Ga", 1.0, 0.3333, 0.4381], ["N", 0.0, 0.5, 0.4242], ["N", 0.1667, 0.8333, 0.4242], ["N", 0.0, 0.0, 0.4242], ["N", 0.1667, 0.3333, 0.4242], ["N", 0.3333, 0.6667, 0.4242], ["N", 0.3333, 0.1667, 0.4242], ["N", 0.5, 0.5, 0.4242], ["N", 0.6667, 0.8333, 0.4242], ["N", 0.5, 0.0, 0.4242], ["N", 0.6667, 0.3333, 0.4242], ["N", 0.8333, 0.6667, 0.4242], ["N", 0.8333, 0.1667, 0.4242], ["Ga", 0.0, 0.5, 0.3819], ["Ga", 0.1667, 0.8333, 0.3819], ["Ga", 0.0, 0.0, 0.3819], ["Ga", 0.1667, 0.3333, 0.3819], ["Ga", 0.3333, 0.6667, 0.3819], ["Ga", 0.3333, 0.1667, 0.3819], ["Ga", 0.5, 0.5, 0.3819], ["Ga", 0.6667, 0.8333, 0.3819], ["Ga", 0.5, 0.0, 0.3819], ["Ga", 0.6667, 0.3333, 0.3819], ["Ga", 0.8333, 0.6667, 0.3819], ["Ga", 0.8333, 0.1667, 0.3819], ["N", 0.1667, 0.6667, 0.3681], ["N", 0.3333, 1.0, 0.3681], ["N", 0.1667, 0.1667, 0.3681], ["N", 0.3333, 0.5, 0.3681], ["N", 0.5, 0.8333, 0.3681], ["N", 0.5, 0.3333, 0.3681], ["N", 0.6667, 0.6667, 0.3681], ["N", 0.8333, 1.0, 0.3681], ["N", 0.6667, 0.1667, 0.3681], ["N", 0.8333, 0.5, 0.3681], ["N", 0.0, 0.8333, 0.3681], ["N", 1.0, 0.3333, 0.3681], ["H", 0.3333, 1.0, 0.346], ["H", 0.1667, 0.1667, 0.346], ["H", 0.3333, 0.5, 0.346], ["H", 0.5, 0.8333, 0.346], ["H", 0.6667, 0.6667, 0.346], ["H", 0.6667, 0.1667, 0.346], ["H", 0.8333, 0.5, 0.346], ["H", 0.0, 0.8333, 0.346], ["H", 1.0, 0.3333, 0.346], ["Ga", 0.9959, 0.4992, 1.0], ["Ga", 0.173, 0.8407, 0.0005], ["Ga", 0.999, 0.0018, 0.9989], ["Ga", 0.1562, 0.3311, 0.0013], ["Ga", 0.331, 0.669, 0.0016], ["Ga", 0.3307, 0.1823, 0.9994], ["Ga", 0.5052, 0.5125, 0.0015], ["Ga", 0.6595, 0.821, 0.0021], ["Ga", 0.5032, 0.0072, 0.0034], ["Ga", 0.6624, 0.3327, 0.999], ["Ga", 0.8389, 0.6681, 0.9996], ["Ga", 0.831, 0.1688, 0.9978], ["N", 0.1661, 0.6699, 0.0136], ["N", 0.3344, 0.0116, 0.0131], ["N", 0.1606, 0.168, 0.015], ["N", 0.3295, 0.5011, 0.0133], ["N", 0.4986, 0.8333, 0.0144], ["N", 0.5009, 0.3427, 0.0138], ["N", 0.6769, 0.6688, 0.0162], ["N", 0.8262, 0.9965, 0.0118], ["N", 0.6684, 0.1704, 0.0147], ["N", 0.8301, 0.4981, 0.0136], ["N", 0.0054, 0.8373, 0.0134], ["N", 0.9941, 0.334, 0.0147], ["Ga", 0.1657, 0.6666, 0.0562], ["Ga", 0.3326, 0.002, 0.056], ["Ga", 0.1658, 0.1665, 0.0563], ["Ga", 0.3323, 0.4993, 0.0562], ["Ga", 0.5002, 0.8333, 0.0569], ["Ga", 0.5006, 0.3344, 0.0559], ["Ga", 0.6688, 0.6668, 0.0574], ["Ga", 0.833, 0.0005, 0.0552], ["Ga", 0.6685, 0.1685, 0.0563], ["Ga", 0.8323, 0.4994, 0.0556], ["Ga", 0.0005, 0.834, 0.0557], ["Ga", 0.9987, 0.3332, 0.0562], ["N", 0.0, 0.5, 0.07], ["N", 0.1667, 0.8333, 0.07], ["N", 0.0, 0.0, 0.07], ["N", 0.1667, 0.3333, 0.07], ["N", 0.3333, 0.6667, 0.07], ["N", 0.3333, 0.1667, 0.07], ["N", 0.5, 0.5, 0.07], ["N", 0.6667, 0.8333, 0.07], ["N", 0.5, 0.0, 0.07], ["N", 0.6667, 0.3333, 0.07], ["N", 0.8333, 0.6667, 0.07], ["N", 0.8333, 0.1667, 0.07], ["Ga", 0.0, 0.5, 0.1123], ["Ga", 0.1667, 0.8333, 0.1123], ["Ga", 0.0, 0.0, 0.1123], ["Ga", 0.1667, 0.3333, 0.1123], ["Ga", 0.3333, 0.6667, 0.1123], ["Ga", 0.3333, 0.1667, 0.1123], ["Ga", 0.5, 0.5, 0.1123], ["Ga", 0.6667, 0.8333, 0.1123], ["Ga", 0.5, 0.0, 0.1123], ["Ga", 0.6667, 0.3333, 0.1123], ["Ga", 0.8333, 0.6667, 0.1123], ["Ga", 0.8333, 0.1667, 0.1123], ["N", 0.1667, 0.6667, 0.1261], ["N", 0.3333, 1.0, 0.1261], ["N", 0.1667, 0.1667, 0.1261], ["N", 0.3333, 0.5, 0.1261], ["N", 0.5, 0.8333, 0.1261], ["N", 0.5, 0.3333, 0.1261], ["N", 0.6667, 0.6667, 0.1261], ["N", 0.8333, 1.0, 0.1261], ["N", 0.6667, 0.1667, 0.1261], ["N", 0.8333, 0.5, 0.1261], ["N", 0.0, 0.8333, 0.1261], ["N", 1.0, 0.3333, 0.1261], ["Ga", 0.1667, 0.6667, 0.1684], ["Ga", 0.3333, 1.0, 0.1684], ["Ga", 0.1667, 0.1667, 0.1684], ["Ga", 0.3333, 0.5, 0.1684], ["Ga", 0.5, 0.8333, 0.1684], ["Ga", 0.5, 0.3333, 0.1684], ["Ga", 0.6667, 0.6667, 0.1684], ["Ga", 0.8333, 1.0, 0.1684], ["Ga", 0.6667, 0.1667, 0.1684], ["Ga", 0.8333, 0.5, 0.1684], ["Ga", 0.0, 0.8333, 0.1684], ["Ga", 1.0, 0.3333, 0.1684], ["N", 0.0, 0.5, 0.1822], ["N", 0.1667, 0.8333, 0.1822], ["N", 0.0, 0.0, 0.1822], ["N", 0.1667, 0.3333, 0.1822], ["N", 0.3333, 0.6667, 0.1822], ["N", 0.3333, 0.1667, 0.1822], ["N", 0.5, 0.5, 0.1822], ["N", 0.6667, 0.8333, 0.1822], ["N", 0.5, 0.0, 0.1822], ["N", 0.6667, 0.3333, 0.1822], ["N", 0.8333, 0.6667, 0.1822], ["N", 0.8333, 0.1667, 0.1822], ["Ga", 0.0, 0.5, 0.2246], ["Ga", 0.1667, 0.8333, 0.2246], ["Ga", 0.0, 0.0, 0.2246], ["Ga", 0.1667, 0.3333, 0.2246], ["Ga", 0.3333, 0.6667, 0.2246], ["Ga", 0.3333, 0.1667, 0.2246], ["Ga", 0.5, 0.5, 0.2246], ["Ga", 0.6667, 0.8333, 0.2246], ["Ga", 0.5, 0.0, 0.2246], ["Ga", 0.6667, 0.3333, 0.2246], ["Ga", 0.8333, 0.6667, 0.2246], ["Ga", 0.8333, 0.1667, 0.2246], ["N", 0.1667, 0.6667, 0.2384], ["N", 0.3333, 1.0, 0.2384], ["N", 0.1667, 0.1667, 0.2384], ["N", 0.3333, 0.5, 0.2384], ["N", 0.5, 0.8333, 0.2384], ["N", 0.5, 0.3333, 0.2384], ["N", 0.6667, 0.6667, 0.2384], ["N", 0.8333, 1.0, 0.2384], ["N", 0.6667, 0.1667, 0.2384], ["N", 0.8333, 0.5, 0.2384], ["N", 0.0, 0.8333, 0.2384], ["N", 1.0, 0.3333, 0.2384], ["H", 0.3333, 1.0, 0.2604], ["H", 0.1667, 0.1667, 0.2604], ["H", 0.3333, 0.5, 0.2604], ["H", 0.5, 0.8333, 0.2604], ["H", 0.6667, 0.6667, 0.2604], ["H", 0.6667, 0.1667, 0.2604], ["H", 0.8333, 0.5, 0.2604], ["H", 0.0, 0.8333, 0.2604], ["H", 1.0, 0.3333, 0.2604], ["O", 0.1276, 0.3293, 0.9617], ["Si", 0.4396, 0.6273, 0.9439], ["O", 0.1728, 0.4157, 0.7351], ["O", 0.7069, 0.1966, 0.6933], ["O", 0.2858, 0.1241, 0.6448], ["O", 0.2665, 0.1934, 0.8655], ["O", 0.6445, 0.456, 0.7347], ["O", 0.543, 0.6502, 0.9708], ["O", 0.7786, 0.6052, 0.8376], ["O", 0.6247, 0.8894, 0.8778], ["O", 0.6516, 0.2974, 0.6454], ["O", 0.5073, 0.7187, 0.9164], ["Zr", 0.4748, 0.0546, 0.76], ["Zr", 0.7939, 0.0301, 0.8487], ["O", 0.422, 0.9291, 0.9147], ["O", 0.0365, 0.5451, 0.8506], ["O", 0.0012, 0.5122, 0.9604], ["O", 0.2624, 0.6981, 0.883], ["Si", 0.9289, 0.5899, 0.6648], ["Si", 0.0699, 0.2676, 0.7503], ["O", 0.8157, 0.5649, 0.7749], ["Zr", 0.7392, 0.6751, 0.7457], ["O", 0.2473, 0.1446, 0.803], ["Zr", 0.3715, 0.5504, 0.7415], ["O", 0.9414, 0.0971, 0.8867], ["O", 0.4702, 0.5282, 0.7059], ["Zr", 0.2827, 0.1404, 0.7126], ["Zr", 0.1316, 0.2665, 0.8706], ["Si", 0.8373, 0.3537, 0.7031], ["O", 0.8468, 0.3812, 0.8165], ["Zr", 0.4808, 0.677, 0.6747], ["O", 0.5961, 0.6824, 0.8217], ["Si", 0.7325, 0.4133, 0.7568], ["O", 0.6435, 0.0964, 0.8518], ["O", 0.8182, 0.1779, 0.6459], ["O", 0.1193, 0.296, 0.6427], ["O", 0.0486, 0.298, 0.7832], ["O", 0.6193, 0.2933, 0.9611], ["O", 0.36, 0.9743, 0.7229], ["Zr", 0.5927, 0.4524, 0.6866], ["O", 0.8652, 0.6764, 0.9609], ["O", 0.3244, 0.2493, 0.9635], ["O", 0.1651, 0.2133, 0.916], ["O", 0.4689, 0.0697, 0.8041], ["Si", 0.6724, 0.169, 0.6578], ["O", 0.0973, 0.4142, 0.8957], ["O", 0.9682, 0.2152, 0.84], ["O", 0.3544, 0.6756, 0.6458], ["O", 0.5271, 0.28, 0.8477], ["O", 0.3485, 0.6857, 0.7712], ["Si", 0.4032, 0.1788, 0.8699], ["Si", 0.2137, 0.7097, 0.7721], ["O", 0.4666, 0.1969, 0.9023], ["Si", 0.6495, 0.781, 0.8976], ["O", 0.1847, 0.2276, 0.6962], ["O", 0.1613, 0.9584, 0.6904], ["Si", 0.1097, 0.5612, 0.8816], ["Zr", 0.2567, 0.9781, 0.8165], ["O", 0.7571, 0.6749, 0.7014], ["O", 0.4194, 0.8117, 0.8285], ["O", 0.0391, 0.6857, 0.6884], ["Zr", 0.8187, 0.8363, 0.6731], ["Zr", 0.0241, 0.2317, 0.6785], ["O", 0.0997, 0.5952, 0.7939], ["Zr", 0.6417, 0.2307, 0.8233], ["O", 0.177, 0.847, 0.6432], ["Zr", 0.983, 0.9937, 0.9186], ["O", 0.4653, 0.2604, 0.695], ["Si", 0.2907, 0.2363, 0.7736], ["Si", 0.1619, 0.9755, 0.6556], ["O", 0.7744, 0.2776, 0.9106], ["Zr", 0.4327, 0.8773, 0.8673], ["Zr", 0.9517, 0.3542, 0.9319], ["O", 0.8011, 0.4647, 0.6857], ["O", 0.2126, 0.8323, 0.9582], ["O", 0.8869, 0.0254, 0.689], ["O", 0.643, 0.8327, 0.6991], ["O", 0.3485, 0.0119, 0.8587], ["O", 0.983, 0.3799, 0.6917], ["O", 0.5777, 0.6836, 0.7607], ["O", 0.5397, 0.022, 0.6478], ["O", 0.9858, 0.5207, 0.6428], ["O", 0.8305, 0.1942, 0.9591], ["Zr", 0.9344, 0.6052, 0.8179], ["O", 0.3507, 0.7056, 0.9572], ["O", 0.5217, 0.5165, 0.651], ["Zr", 0.2324, 0.7834, 0.7042], ["O", 0.3648, 0.4031, 0.7713], ["O", 0.8358, 0.3827, 0.7371], ["O", 0.3762, 0.1783, 0.7542], ["O", 0.3549, 0.4676, 0.9349], ["O", 0.7776, 0.8547, 0.9193], ["O", 0.6694, 0.8038, 0.6454], ["Zr", 0.015, 0.7051, 0.9353], ["Zr", 0.0536, 0.4001, 0.8179], ["O", 0.6414, 0.6561, 0.878], ["O", 0.0084, 0.9605, 0.6457], ["O", 0.3517, 0.6891, 0.7063], ["O", 0.0106, 0.012, 0.9605], ["O", 0.8444, 0.8821, 0.7458], ["O", 0.4947, 0.9903, 0.9638], ["O", 0.7133, 0.9707, 0.8087], ["O", 0.1509, 0.1734, 0.7521], ["O", 0.5999, 0.9728, 0.7547], ["O", 0.0741, 0.8094, 0.821], ["Si", 0.7118, 0.7012, 0.8456], ["O", 0.2094, 0.428, 0.8434], ["Zr", 0.5922, 0.1717, 0.9291], ["Zr", 0.5478, 0.7975, 0.7973], ["Zr", 0.7587, 0.9831, 0.7286], ["O", 0.9258, 0.1795, 0.733], ["O", 0.0467, 0.8585, 0.9103], ["O", 0.8479, 0.6633, 0.6479], ["O", 0.6396, 0.2713, 0.775], ["Si", 0.3674, 0.8628, 0.9458], ["O", 0.2776, 0.8765, 0.78], ["Si", 0.243, 0.305, 0.9438], ["O", 0.1458, 0.6954, 0.7407], ["O", 0.003, 0.5648, 0.9065], ["O", 0.8276, 0.8655, 0.8489]]}, "definitions": "The barrier for holes is the channel's valence edge less the insulator's, and that for electrons is the insulator's conduction edge less the channel's. By our own rule, the glass's valence edge passes over one filled level for every 20 anions, which in oxides usually puts it 0.2 to 0.7 eV under the highest, and with nitrogen can put it further. Its conduction edge passes over up to as many empty levels that are spread over fewer than ten atoms.", "notes_on_the_results": {"known_limit": "Against 12 measured cases on GaN and SiC, ten of this method's conduction edges were within about 0.8 eV, as often high as low. MgO's was about 3 eV too low, and that of an oxide of Al and Ti 1.5 eV too high. So a change in the barrier for electrons between insulators was no better than predicting none. "}, "run_times": ["r²SCAN and HSE06 on the channel's crystal (4 atoms): 11 s on 16 vCPUs (Intel Xeon).", "melt, quench and vibrations of the glass with PET-MAD, 6 runs (105 atoms): 1,181 to 1,304 s each on 4 vCPUs (Intel Xeon).", "r²SCAN relaxation of the glass in the DFT code, 6 runs (105 atoms): 92 to 478 s each on 16 vCPUs (AMD EPYC, Intel Xeon).", "levels of the glass in the DFT code, once with HSE06 and twice with dielectric-dependent PBE0, 6 runs (105 atoms): 206 to 408 s each on 16 vCPUs (AMD EPYC, Intel Xeon).", "melt and quench of the insulator on the channel with PET-MAD, 10 runs (288 atoms): 1,072 to 1,802 s each on 16 vCPUs (AMD EPYC).", "r²SCAN relaxation of the stack in the DFT code, 10 runs (378 atoms): 328 to 845 s each on 16 vCPUs (AMD EPYC, Intel Xeon)."]}